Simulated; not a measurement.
{"series": "on GaN(10-10), with one NH₂ on each top Ga and one H on each top N: GaL₃ binds at N–H and loses L as HL", "what_changes": "the ligand L", "about": "These values are gathered from the members' own records, and the series may have further members that aren't given here. A pair of members is compared in the methods that have both. The methods disagree on it if two put it in opposite orders, each by more than any stated margin, and it's otherwise too close to tell if one is within that margin. Signs are counted likewise. A percentage is null where the mean size is within the margin. Agreement between methods doesn't show that they're right.", "quantities": [{"quantity": "the barrier from the lowest earlier minimum on the surface to the saddle, in eV", "methods_and_checks": ["Plane-wave PAW DFT on slabs in the DFT code, with no zero-point terms. A learned potential proposed the structures, r²SCAN+rVV10 converged them, and any other method is a single point on those. This sort of step missed our check against measurements. Against 4 measured apparent activation energies, of silanes with silica's OH and of water with Al–CH₃, with zero-point terms added, r²SCAN+rVV10 was off by 0.27 eV on average (31% of their mean size), and too low in 2. On the same structures the error was 0.26 eV (30%) in HSE06-D3(BJ), 0.28 eV (33%) in rev-vdW-DF2, 0.48 eV (56%) in RPBE. Of 5 differences over 0.3 eV between those cases, r²SCAN+rVV10 had the right sign in 3, and was off by 0.45 eV (55%) on average. One reference was measured in supercritical CO₂, and one is our slope through two measured rates. No barrier of a metal precursor, or on a nitride, was checked. As a rough test of energies, one molecule's ligand exchanges in r²SCAN+rVV10 released this share of a whole cycle's measured heat, which includes the film's condensation: 72% for Al₂O₃. RPBE has no dispersion term, so can put a state that dispersion binds, as it does a large adsorbed molecule, far too high. The methods' agreement is therefore also counted without it."], "members": [{"member": "Me", "note": "Its own record lists a doubt.", "r²SCAN+rVV10": 1.43, "HSE06-D3(BJ)": 1.49, "rev-vdW-DF2": 1.36, "RPBE": 1.34, "ωB97M-V": 1.63}, {"member": "NMe₂ (monomer)", "note": "Its own record lists a doubt. Its largest rise ends at a product far above its lowest.", "r²SCAN+rVV10": 0.77, "HSE06-D3(BJ)": 0.79, "rev-vdW-DF2": 0.75, "RPBE": 0.98, "ωB97M-V": 0.95}], "agreement": {"margin": 0.03, "all methods but RPBE": {"on_each_member's_sign": {"agree": 2, "disagree": 0}, "on_each_pair's_order": {"agree": 1, "disagree": 0}}, "all methods": {"on_each_member's_sign": {"agree": 2, "disagree": 0}, "on_each_pair's_order": {"agree": 1, "disagree": 0}}, "HSE06-D3(BJ) against r²SCAN+rVV10": {"on_each_member's_sign": {"agree": 2, "disagree": 0}, "on_each_pair's_order": {"agree": 1, "disagree": 0}, "mean_difference": 0.04, "mean_absolute_difference_as_percent_of_the_mean_size": 3.6, "mean_absolute_difference_in_changes_between_members_as_percent_of_their_mean_size": 6.1}, "rev-vdW-DF2 against r²SCAN+rVV10": {"on_each_member's_sign": {"agree": 2, "disagree": 0}, "on_each_pair's_order": {"agree": 1, "disagree": 0}, "mean_difference": -0.045, "mean_absolute_difference_as_percent_of_the_mean_size": 4.1, "mean_absolute_difference_in_changes_between_members_as_percent_of_their_mean_size": 7.6}, "ωB97M-V against r²SCAN+rVV10": {"on_each_member's_sign": {"agree": 2, "disagree": 0}, "on_each_pair's_order": {"agree": 1, "disagree": 0}, "mean_difference": 0.19, "mean_absolute_difference_as_percent_of_the_mean_size": 17.3, "mean_absolute_difference_in_changes_between_members_as_percent_of_their_mean_size": 3.0}, "RPBE against r²SCAN+rVV10": {"on_each_member's_sign": {"agree": 2, "disagree": 0}, "on_each_pair's_order": {"agree": 1, "disagree": 0}, "mean_difference": 0.06, "mean_absolute_difference_as_percent_of_the_mean_size": 13.6, "mean_absolute_difference_in_changes_between_members_as_percent_of_their_mean_size": 45.5}}}, {"quantity": "the largest rise on the whole way from the reactants to the products, any desorption included, in eV", "methods_and_checks": ["Plane-wave PAW DFT on slabs in the DFT code, with no zero-point terms. A learned potential proposed the structures, r²SCAN+rVV10 converged them, and any other method is a single point on those. This sort of step missed our check against measurements. Against 4 measured apparent activation energies, of silanes with silica's OH and of water with Al–CH₃, with zero-point terms added, r²SCAN+rVV10 was off by 0.27 eV on average (31% of their mean size), and too low in 2. On the same structures the error was 0.26 eV (30%) in HSE06-D3(BJ), 0.28 eV (33%) in rev-vdW-DF2, 0.48 eV (56%) in RPBE. Of 5 differences over 0.3 eV between those cases, r²SCAN+rVV10 had the right sign in 3, and was off by 0.45 eV (55%) on average. One reference was measured in supercritical CO₂, and one is our slope through two measured rates. No barrier of a metal precursor, or on a nitride, was checked. As a rough test of energies, one molecule's ligand exchanges in r²SCAN+rVV10 released this share of a whole cycle's measured heat, which includes the film's condensation: 72% for Al₂O₃. RPBE has no dispersion term, so can put a state that dispersion binds, as it does a large adsorbed molecule, far too high. The methods' agreement is therefore also counted without it."], "members": [{"member": "Me", "note": "Its own record lists a doubt.", "r²SCAN+rVV10": 1.43, "HSE06-D3(BJ)": 1.49, "rev-vdW-DF2": 1.36, "RPBE": 1.49, "ωB97M-V": 1.63}, {"member": "NMe₂ (monomer)", "note": "Its own record lists a doubt. Its largest rise ends at a product far above its lowest.", "r²SCAN+rVV10": 1.89, "HSE06-D3(BJ)": 1.85, "rev-vdW-DF2": 1.65, "RPBE": 1.59, "ωB97M-V": 1.93}], "agreement": {"margin": 0.03, "all methods but RPBE": {"on_each_member's_sign": {"agree": 2, "disagree": 0}, "on_each_pair's_order": {"agree": 1, "disagree": 0}}, "all methods": {"on_each_member's_sign": {"agree": 2, "disagree": 0}, "on_each_pair's_order": {"agree": 1, "disagree": 0}}, "HSE06-D3(BJ) against r²SCAN+rVV10": {"on_each_member's_sign": {"agree": 2, "disagree": 0}, "on_each_pair's_order": {"agree": 1, "disagree": 0}, "mean_difference": 0.01, "mean_absolute_difference_as_percent_of_the_mean_size": 3.0, "mean_absolute_difference_in_changes_between_members_as_percent_of_their_mean_size": 21.7}, "rev-vdW-DF2 against r²SCAN+rVV10": {"on_each_member's_sign": {"agree": 2, "disagree": 0}, "on_each_pair's_order": {"agree": 1, "disagree": 0}, "mean_difference": -0.155, "mean_absolute_difference_as_percent_of_the_mean_size": 9.3, "mean_absolute_difference_in_changes_between_members_as_percent_of_their_mean_size": 37.0}, "ωB97M-V against r²SCAN+rVV10": {"on_each_member's_sign": {"agree": 2, "disagree": 0}, "on_each_pair's_order": {"agree": 1, "disagree": 0}, "mean_difference": 0.12, "mean_absolute_difference_as_percent_of_the_mean_size": 7.2, "mean_absolute_difference_in_changes_between_members_as_percent_of_their_mean_size": 34.8}, "RPBE against r²SCAN+rVV10": {"on_each_member's_sign": {"agree": 2, "disagree": 0}, "on_each_pair's_order": {"agree": 1, "disagree": 0}, "mean_difference": -0.12, "mean_absolute_difference_as_percent_of_the_mean_size": 10.8, "mean_absolute_difference_in_changes_between_members_as_percent_of_their_mean_size": 78.3}}}, {"quantity": "the saddle's energy from the gas, in eV", "methods_and_checks": ["Plane-wave PAW DFT on slabs in the DFT code, with no zero-point terms. A learned potential proposed the structures, r²SCAN+rVV10 converged them, and any other method is a single point on those. This sort of step missed our check against measurements. Against 4 measured apparent activation energies, of silanes with silica's OH and of water with Al–CH₃, with zero-point terms added, r²SCAN+rVV10 was off by 0.27 eV on average (31% of their mean size), and too low in 2. On the same structures the error was 0.26 eV (30%) in HSE06-D3(BJ), 0.28 eV (33%) in rev-vdW-DF2, 0.48 eV (56%) in RPBE. Of 5 differences over 0.3 eV between those cases, r²SCAN+rVV10 had the right sign in 3, and was off by 0.45 eV (55%) on average. One reference was measured in supercritical CO₂, and one is our slope through two measured rates. No barrier of a metal precursor, or on a nitride, was checked. As a rough test of energies, one molecule's ligand exchanges in r²SCAN+rVV10 released this share of a whole cycle's measured heat, which includes the film's condensation: 72% for Al₂O₃. RPBE has no dispersion term, so can put a state that dispersion binds, as it does a large adsorbed molecule, far too high. The methods' agreement is therefore also counted without it."], "members": [{"member": "Me", "note": "Its own record lists a doubt.", "r²SCAN+rVV10": 0.24, "HSE06-D3(BJ)": 0.28, "rev-vdW-DF2": 0.44, "RPBE": 1.49, "ωB97M-V": 0.47}, {"member": "NMe₂ (monomer)", "note": "Its own record lists a doubt. Its largest rise ends at a product far above its lowest.", "r²SCAN+rVV10": -0.6, "HSE06-D3(BJ)": -0.61, "rev-vdW-DF2": -0.33, "RPBE": 1.59, "ωB97M-V": -0.42}], "agreement": {"margin": 0.03, "all methods but RPBE": {"on_each_member's_sign": {"agree": 2, "disagree": 0}, "on_each_pair's_order": {"agree": 1, "disagree": 0}}, "all methods": {"on_each_member's_sign": {"agree": 1, "disagree": 1}, "on_each_pair's_order": {"agree": 0, "disagree": 1}}, "HSE06-D3(BJ) against r²SCAN+rVV10": {"on_each_member's_sign": {"agree": 2, "disagree": 0}, "on_each_pair's_order": {"agree": 1, "disagree": 0}, "mean_difference": 0.015, "mean_absolute_difference_as_percent_of_the_mean_size": 6.0, "mean_absolute_difference_in_changes_between_members_as_percent_of_their_mean_size": 6.0}, "rev-vdW-DF2 against r²SCAN+rVV10": {"on_each_member's_sign": {"agree": 2, "disagree": 0}, "on_each_pair's_order": {"agree": 1, "disagree": 0}, "mean_difference": 0.235, "mean_absolute_difference_as_percent_of_the_mean_size": 56.0, "mean_absolute_difference_in_changes_between_members_as_percent_of_their_mean_size": 8.3}, "ωB97M-V against r²SCAN+rVV10": {"on_each_member's_sign": {"agree": 2, "disagree": 0}, "on_each_pair's_order": {"agree": 1, "disagree": 0}, "mean_difference": 0.205, "mean_absolute_difference_as_percent_of_the_mean_size": 48.8, "mean_absolute_difference_in_changes_between_members_as_percent_of_their_mean_size": 6.0}, "RPBE against r²SCAN+rVV10": {"on_each_member's_sign": {"agree": 1, "disagree": 1}, "on_each_pair's_order": {"agree": 0, "disagree": 1}, "mean_difference": 1.72, "mean_absolute_difference_as_percent_of_the_mean_size": 409.5, "mean_absolute_difference_in_changes_between_members_as_percent_of_their_mean_size": 111.9}}}, {"quantity": "the adsorption energy, in eV", "methods_and_checks": ["Plane-wave PAW DFT on slabs in the DFT code, with no zero-point terms. A learned potential proposed the structures, r²SCAN+rVV10 converged them, and any other method is a single point on those. This sort of step missed our check against measurements. Against 4 measured apparent activation energies, of silanes with silica's OH and of water with Al–CH₃, with zero-point terms added, r²SCAN+rVV10 was off by 0.27 eV on average (31% of their mean size), and too low in 2. On the same structures the error was 0.26 eV (30%) in HSE06-D3(BJ), 0.28 eV (33%) in rev-vdW-DF2, 0.48 eV (56%) in RPBE. Of 5 differences over 0.3 eV between those cases, r²SCAN+rVV10 had the right sign in 3, and was off by 0.45 eV (55%) on average. One reference was measured in supercritical CO₂, and one is our slope through two measured rates. No barrier of a metal precursor, or on a nitride, was checked. As a rough test of energies, one molecule's ligand exchanges in r²SCAN+rVV10 released this share of a whole cycle's measured heat, which includes the film's condensation: 72% for Al₂O₃. RPBE has no dispersion term, so can put a state that dispersion binds, as it does a large adsorbed molecule, far too high. The methods' agreement is therefore also counted without it."], "members": [{"member": "Me", "note": "Its own record lists a doubt.", "r²SCAN+rVV10": -1.18, "HSE06-D3(BJ)": -1.21, "rev-vdW-DF2": -0.92, "RPBE": 0.15, "ωB97M-V": -1.17}, {"member": "NMe₂ (monomer)", "note": "Its own record lists a doubt. Its largest rise ends at a product far above its lowest.", "r²SCAN+rVV10": -1.37, "HSE06-D3(BJ)": -1.4, "rev-vdW-DF2": -1.07, "RPBE": 0.62, "ωB97M-V": -1.37}], "agreement": {"margin": 0.03, "all methods but RPBE": {"on_each_member's_sign": {"agree": 2, "disagree": 0}, "on_each_pair's_order": {"agree": 1, "disagree": 0}}, "all methods": {"on_each_member's_sign": {"agree": 0, "disagree": 2}, "on_each_pair's_order": {"agree": 0, "disagree": 1}}, "HSE06-D3(BJ) against r²SCAN+rVV10": {"on_each_member's_sign": {"agree": 2, "disagree": 0}, "on_each_pair's_order": {"agree": 1, "disagree": 0}, "mean_difference": -0.03, "mean_absolute_difference_as_percent_of_the_mean_size": 2.4, "mean_absolute_difference_in_changes_between_members_as_percent_of_their_mean_size": 0.0}, "rev-vdW-DF2 against r²SCAN+rVV10": {"on_each_member's_sign": {"agree": 2, "disagree": 0}, "on_each_pair's_order": {"agree": 1, "disagree": 0}, "mean_difference": 0.28, "mean_absolute_difference_as_percent_of_the_mean_size": 22.0, "mean_absolute_difference_in_changes_between_members_as_percent_of_their_mean_size": 21.1}, "ωB97M-V against r²SCAN+rVV10": {"on_each_member's_sign": {"agree": 2, "disagree": 0}, "on_each_pair's_order": {"agree": 1, "disagree": 0}, "mean_difference": 0.005, "mean_absolute_difference_as_percent_of_the_mean_size": 0.4, "mean_absolute_difference_in_changes_between_members_as_percent_of_their_mean_size": 5.3}, "RPBE against r²SCAN+rVV10": {"on_each_member's_sign": {"agree": 0, "disagree": 2}, "on_each_pair's_order": {"agree": 0, "disagree": 1}, "mean_difference": 1.66, "mean_absolute_difference_as_percent_of_the_mean_size": 130.2, "mean_absolute_difference_in_changes_between_members_as_percent_of_their_mean_size": 347.4}}}, {"quantity": "the reaction energy, in eV", "methods_and_checks": ["Plane-wave PAW DFT on slabs in the DFT code, with no zero-point terms. A learned potential proposed the structures, r²SCAN+rVV10 converged them, and any other method is a single point on those. This sort of step missed our check against measurements. Against 4 measured apparent activation energies, of silanes with silica's OH and of water with Al–CH₃, with zero-point terms added, r²SCAN+rVV10 was off by 0.27 eV on average (31% of their mean size), and too low in 2. On the same structures the error was 0.26 eV (30%) in HSE06-D3(BJ), 0.28 eV (33%) in rev-vdW-DF2, 0.48 eV (56%) in RPBE. Of 5 differences over 0.3 eV between those cases, r²SCAN+rVV10 had the right sign in 3, and was off by 0.45 eV (55%) on average. One reference was measured in supercritical CO₂, and one is our slope through two measured rates. No barrier of a metal precursor, or on a nitride, was checked. As a rough test of energies, one molecule's ligand exchanges in r²SCAN+rVV10 released this share of a whole cycle's measured heat, which includes the film's condensation: 72% for Al₂O₃. RPBE has no dispersion term, so can put a state that dispersion binds, as it does a large adsorbed molecule, far too high. The methods' agreement is therefore also counted without it."], "members": [{"member": "Me", "note": "Its own record lists a doubt.", "r²SCAN+rVV10": -1.82, "HSE06-D3(BJ)": -1.85, "rev-vdW-DF2": -1.56, "RPBE": -0.57, "ωB97M-V": -1.77}, {"member": "NMe₂ (monomer)", "note": "Its own record lists a doubt. Its largest rise ends at a product far above its lowest.", "r²SCAN+rVV10": -1.23, "HSE06-D3(BJ)": -1.33, "rev-vdW-DF2": -0.99, "RPBE": -0.14, "ωB97M-V": -1.25}], "agreement": {"margin": 0.03, "all methods but RPBE": {"on_each_member's_sign": {"agree": 2, "disagree": 0}, "on_each_pair's_order": {"agree": 1, "disagree": 0}}, "all methods": {"on_each_member's_sign": {"agree": 2, "disagree": 0}, "on_each_pair's_order": {"agree": 1, "disagree": 0}}, "HSE06-D3(BJ) against r²SCAN+rVV10": {"on_each_member's_sign": {"agree": 2, "disagree": 0}, "on_each_pair's_order": {"agree": 1, "disagree": 0}, "mean_difference": -0.065, "mean_absolute_difference_as_percent_of_the_mean_size": 4.3, "mean_absolute_difference_in_changes_between_members_as_percent_of_their_mean_size": 11.9}, "rev-vdW-DF2 against r²SCAN+rVV10": {"on_each_member's_sign": {"agree": 2, "disagree": 0}, "on_each_pair's_order": {"agree": 1, "disagree": 0}, "mean_difference": 0.25, "mean_absolute_difference_as_percent_of_the_mean_size": 16.4, "mean_absolute_difference_in_changes_between_members_as_percent_of_their_mean_size": 3.4}, "ωB97M-V against r²SCAN+rVV10": {"on_each_member's_sign": {"agree": 2, "disagree": 0}, "on_each_pair's_order": {"agree": 1, "disagree": 0}, "mean_difference": 0.015, "mean_absolute_difference_as_percent_of_the_mean_size": 2.3, "mean_absolute_difference_in_changes_between_members_as_percent_of_their_mean_size": 11.9}, "RPBE against r²SCAN+rVV10": {"on_each_member's_sign": {"agree": 2, "disagree": 0}, "on_each_pair's_order": {"agree": 1, "disagree": 0}, "mean_difference": 1.17, "mean_absolute_difference_as_percent_of_the_mean_size": 76.7, "mean_absolute_difference_in_changes_between_members_as_percent_of_their_mean_size": 27.1}}}]}